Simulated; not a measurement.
{"formula": "Sc8C3NS4", "space_group": "R-3m", "property": "relaxed structure and formation energy", "method": {"name": "r²SCAN", "program": "dft", "known_error": "On compounds other than oxides and halides in our tests, it missed measured formation enthalpies by 0.06 eV per atom and volumes by 1.6% on average. Its competing phases and elements may have used any of our builds. Put on one zero, their energies agreed within 0.13 meV per atom in nine of ten, but about one magnetic run in fifty ended in another state."}, "notes": ["A learned potential took the relaxation's first steps, and DFT finished it. No distortion of lower symmetry was looked for, except any that an order of spins or orbitals brings, so the crystal may be unstable against one.", "The hull is built from a list of measured and predicted phases of these elements, in the same method. Most of those were relaxed by a learned potential and then loosely by DFT, which in a few left the potential's cell as it was.", "In our tests the cohesive energies of 22 transition metals missed by 0.4 eV per atom on average, and a compound carries its elements' errors in proportion.", "The states at the Fermi level are averaged over about 0.1 eV.", "A label such as Sc1 counts that element's sites, in the structure's order.", "The formation energy is relative to hcp Sc (ferromagnetic in r²SCAN, unlike the real metal; the moments lower that metal by about 40 meV per Sc atom), graphite, N₂ molecules and orthorhombic S₈.", "Our list of phases has no other structure of this formula, so none was compared."], "structure": {"cell": {"a": 6.863, "c": 17.614}, "sites": [["Sc", "6c", 0, 0, 0.2367], ["Sc", "18h", 0.166, 0.834, 0.0979], ["C", "9d", 0.5, 0, 0.5], ["N", "3b", 0, 0, 0.5], ["S", "3a", 0, 0, 0], ["S", "9e", 0.5, 0, 0]], "relaxed_in": "r²SCAN", "before_relaxation": {"source": "a calculated one from the Alexandria database", "space_group": "R-3m", "cell": {"a": 6.873, "c": 17.682}, "sites": [["Sc", "6c", 0, 0, 0.2368], ["Sc", "18h", 0.166, 0.834, 0.0979], ["C", "9d", 0.5, 0, 0.5], ["N", "3b", 0, 0, 0.5], ["S", "3a", 0, 0, 0], ["S", "9e", 0.5, 0, 0]]}}, "values": {"formation_energy_eV_per_atom": -1.713, "energy_above_hull_meV_per_atom": 1, "cohesive_energy_eV_per_atom": 6.19, "band_gap_eV": 0.0, "states_at_fermi_level_per_eV_per_atom": 0.15, "unenhanced_sommerfeld_coefficient_mJ_per_K2_per_mol_of_atoms": 0.34, "density_g_per_cm3": 3.73, "volume_Å3_per_atom": 14.97, "magnetic_order": "none", "dimensions_of_bonding": 3, "is_polar": false, "nearest_neighbours_Å": {"Sc–C": 2.32, "Sc–N": 2.33, "Sc–S": 2.61}, "neighbours": {"Sc1": "3 C at 2.33 Å, 3 S at 2.61 Å and 9 Sc (3 at 3.14 and 6 at 3.43 Å) [ScC₃S₃ octahedron, angles 82 to 95°]", "Sc2": "2 C at 2.32 Å, 1 N at 2.33 Å, 3 S (1 at 2.62 and 2 at 2.63 Å) and 9 Sc at 3.14 to 3.45 Å [ScC₂NS₃ octahedron, angles 81 to 95°]", "C": "6 Sc (4 at 2.32 and 2 at 2.33 Å)", "N": "6 Sc at 2.33 Å", "S1": "6 Sc at 2.62 Å", "S2": "6 Sc (2 at 2.61 and 4 at 2.63 Å)"}, "lowest_mixture_of_other_formulas": [{"formula": "Sc2CS", "space_group": "R-3m", "share_of_atoms": 0.5, "formation_energy_eV_per_atom": -1.551, "structure_is_from": "Alexandria"}, {"formula": "Sc3CS2", "space_group": "C2/m", "share_of_atoms": 0.375, "formation_energy_eV_per_atom": -1.777, "structure_is_by_analogy": true}, {"formula": "ScN", "space_group": "Fm-3m", "share_of_atoms": 0.125, "formation_energy_eV_per_atom": -2.18, "structure_is_from": "the Materials Project"}], "energy_above_that_mixture_meV_per_atom": 1}, "notes_on_the_results": {"notes": ["Through its 3 C and 3 S, Sc1 shares edges with 12 Sc, and corners with 6 Sc (Sc–C/S–Sc 180°). Through its 2 C, 1 N and 3 S, Sc2 shares edges with 12 Sc, and corners with 6 Sc (Sc–C/N/S–Sc 180°).", "No lower state came from starting with parallel spins."]}, "run_times": {"relaxation_and_ground_state": ["The learned potential PET-MAD, first guess at the structure, which DFT may not use (16 atoms): 15 s on 4 vCPUs (AMD EPYC).", "r²SCAN single point, 4 runs (16 atoms): from 8 s (5×5×5 k-mesh, light settings) to 15 s (5×5×5 k-mesh, spin-polarised, light settings) on 4 vCPUs (AMD EPYC), summing to 50 s.", "r²SCAN single point (16 atoms, 1,024 k-points): 15 s on 16 vCPUs (AMD EPYC).", "r²SCAN relaxation (16 atoms, 196 k-points, 5 steps): 11 s on 16 vCPUs (AMD EPYC).", "r²SCAN single point with band energies (16 atoms, 6×6×6 k-mesh, bands at 111 k-points): 13 s on 16 vCPUs (AMD EPYC).", "Together these used 15 vCPU-minutes."]}}